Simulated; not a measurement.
{"formula": "Ca2Pd17", "space_group": "R-3m", "property": "Bader charges", "method": {"name": "r²SCAN, with Bader's analysis of the density", "program": "our DFT code", "known_error": "In our tests on over 100 crystals, our DFT code's and VASP's mean charges of an element differed by 0.01 e in the median, and by about 0.3 e at most, in perchlorates, where our DFT code's match a calculation with all the electrons."}, "notes": ["Sites are numbered by element in the order of the structure's list, and are given only where an element's atoms differ by 0.05 e or more.", "A Bader charge is not an oxidation state: in a salt it's usually smaller, and in an alloy it also counts how the atoms share the space.", "Our own script averages the atoms' charges, and gives any maximum of the density on a bond between two like atoms of a non-metal or metalloid to those atoms.", "Electrons between the atoms, as in an electride, count as an atom's unless the density has a maximum there."], "values": {"mean_charges_e": {"Ca": 1.48, "Pd": -0.17}, "charges_of_unlike_sites_e": {"Pd1": -0.08, "Pd2": -0.12, "Pd3": -0.19, "Pd4": -0.22}, "mean_basin_volumes_Å3": {"Ca": 13.7, "Pd": 17.2}}, "structure": {"cell": {"a": 9.094, "c": 13.39}, "sites": [["Ca", "6c", 0, 0, 0.3366], ["Pd", "6c", 0, 0, 0.0996], ["Pd", "9d", 0.5, 0, 0.5], ["Pd", "18f", 0.3023, 0, 0], ["Pd", "18h", 0.1646, 0.8354, 0.488]], "relaxed_in": "r²SCAN", "starting_structure": "a calculated one from the Alexandria database"}, "ground_state": {"method": "r²SCAN", "program": "our DFT code", "energy_above_hull_meV_per_atom": 33, "magnetic_order": "none"}, "run_times": {"this_property": ["Our DFT code, r²SCAN single point with Bader charges (19 atoms, 7×7×7 k-mesh): 26 s on 16 vCPUs (Intel Xeon)."]}}